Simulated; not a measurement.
{"reaction": "SiF3(NEt2) → SiHF3 + EtN=CHMe", "what": "β-Hydride elimination from NEt2 in (diethylamino)trifluorosilane, in the gas", "ligands": {"NEt2": "diethylamido"}, "about": "Each species is calculated as one uncharged molecule in vacuum, in its lowest form found, whatever its form in a real solid, liquid or vapour. Molecules are chosen to fill series, and some have never been made.", "series": ["β-Hydride elimination from X in SiF3X, in the gas", "β-Hydride elimination from NEt2 in Si(NEt2)Z3, in the gas"], "method": {"program": "The DFT code, in Gaussian basis sets, with all electrons and scalar relativity (X2C).", "structures": "Shapes, conformers and spins were searched with the learned potential OrbMol-v2. The lowest few of each spin were then relaxed in PBE0-D3(BJ), which also gave the harmonic vibrations. That used x2c-TZVPPall on C and H, and the energies' basis on other atoms.", "energies": "Single points on those structures, each with a search for lower electronic states, in x2c-TZVPPall (quadruple zeta from K on) with added diffuse functions, and with no counterpoise correction. Open shells are unrestricted, and so is a singlet where that lowers it. Each species has the spin that is lowest in ωB97M-V, which is the main method. ωB97M(2) is a double hybrid.", "CCSD(T)": "On restricted Hartree–Fock orbitals, in x2c-TZVPPall, plus MP2's change on going to x2c-QZVPPall with added diffuse functions. Hf to Hg instead have cc-pwCVTZ-PP and cc-pwCVQZ-PP, with core potentials. The valence is correlated, with any shells just under it, and the rest is frozen. It isn't extrapolated to a complete basis.", "thermal_terms": "An ideal gas at 1 bar, of rigid rotors with PBE0-D3(BJ)'s unscaled harmonic vibrations. The entropy of modes under about 100 cm⁻¹ is damped by Grimme's formula. Only one conformer counts, so entropies and free energies of floppy molecules are rough. All the methods share these terms, and the spin–orbit shift.", "charges_and_bond_orders": "Intrinsic charges and spin populations come from the DFT code's own form of intrinsic atomic orbitals, and bond orders are Wiberg–Mayer indices in similar orbitals.", "spin_orbit_coupling": "Only degenerate radicals' first-order lowering is counted, from their PBE0 orbitals, or for a free atom from the DFT code's built-in PBE atom."}, "check_against_measurements": "This kind of step is unchecked, as the check had no such case. On 16 measured enthalpies of reductive elimination (of H2, CH4, SiH4 or a halogen, mostly from groups 13 and 14), ωB97M-V is off by a mean of 11 kJ/mol (3.7%), and passes the marks that were set beforehand.", "check_of_the_search": "Of 139 random reactions that were searched again, with 2.5 times the effort and other random starts, 0 of 263 species and 2 of 32 saddles came out over 4 kJ/mol lower. The largest fall in a barrier was 41 kJ/mol (13%). The reaction enthalpies moved by a mean of 0.1 kJ/mol (0.04%). That leaves out 1 whose repeat hadn't ended.", "products_less_reactants": {"enthalpy_at_298_K_kJ_per_mol": {"ωB97M-V": 150.0, "PBE0-D3(BJ)": 155.2, "r²SCAN-D4": 148.4, "ωB97M(2)": 146.5, "CCSD(T)": 145.3}, "agreement": "The 5 values agree on its sign. They span 10 kJ/mol, or 7% of ωB97M-V's.", "its_parts_kJ_per_mol": {"ωB97M-V electronic energy": 167.0, "spin–orbit shift": 0.0, "PBE0-D3(BJ) zero-point energy": -17.7, "heating to 298 K": 0.7}, "PBE0-D3(BJ)_entropy_at_298_K_J_per_mol_K": 175, "ωB97M-V_Gibbs_energy_at_1_bar_kJ_per_mol": {"298 K": 98, "500 K": 60, "700 K": 23}, "D3(BJ)_dispersion's_part_of_PBE0's_value_kJ_per_mol": 15.0}, "barrier": {"path": "One step, in the reactant's spin, in which a hydrogen moves from the ligand's β carbon to the centre, through a four-membered ring. No other mechanism was searched, and one may be faster.", "search": "It's the lowest found in 24 tries with the learned potential OrbMol-v2, refined in PBE0-D3(BJ). Only the potential's own saddle, which lies close by, was followed downhill to both sides.", "check_against_measurements": "This reaction counts as unchecked, as the check had too few cases like it. A check on 9 measured activation energies (of β-hydride elimination from alkyls of B, Al and Ga, and of the decay of SiH4, Si2H6 and GeH4) missed its marks, as only 5 gave a saddle in PBE0. With ωB97M-V added for such saddles, 9 of the same cases give one, and ωB97M-V is off by a mean of 10 kJ/mol (6.3%), and most on Si2H6, whose saddle lies under its products. Its changes between like molecules are 83% off, and too few are clear for a verdict.", "from_the_separate_reactants_to_the_saddle_without_tunnelling": {"enthalpy_at_298_K_kJ_per_mol": {"ωB97M-V": 292.7, "PBE0-D3(BJ)": 285.1, "r²SCAN-D4": 275.4, "ωB97M(2)": 299.0, "CCSD(T)": 304.7}, "agreement": "The 5 values agree on its sign. They span 29 kJ/mol, or 10% of ωB97M-V's.", "its_parts_kJ_per_mol": {"ωB97M-V electronic energy": 308.2, "spin–orbit shift": 0.0, "PBE0-D3(BJ) zero-point energy": -14.4, "heating to 298 K": -1.0}, "PBE0-D3(BJ)_entropy_at_298_K_J_per_mol_K": -3, "ωB97M-V_Gibbs_energy_at_1_bar_kJ_per_mol": {"298 K": 294, "500 K": 294, "700 K": 294}, "D3(BJ)_dispersion's_part_of_PBE0's_value_kJ_per_mol": -0.5}, "saddle_in_PBE0-D3(BJ)": {"imaginary_wavenumber_cm⁻¹": 722, "breaking": [{"bond": "C–H", "length_Å": 1.843, "order": 0.23}, {"bond": "Si–N", "length_Å": 1.811, "order": 0.59}], "forming": [{"bond": "Si–H", "length_Å": 1.643, "order": 0.5}], "moving_hydrogen's_intrinsic_charge_e": -0.25, "centre's_intrinsic_charge_e": 1.81, "atoms_Å": "Si 0.000 0.000 0.000; F -0.131 -0.204 -1.585; F 0.205 -1.202 1.045; F 1.568 0.424 -0.035; C 0.053 3.582 2.074; C 0.167 2.072 1.992; N -0.517 1.524 0.831; C -1.835 1.383 0.757; C -2.780 1.583 1.876; H 0.450 4.043 1.170; H 0.620 3.955 2.929; H -0.983 3.905 2.195; H 1.212 1.782 1.891; H -0.204 1.605 2.910; H -1.605 -0.329 0.115; H -2.284 1.392 -0.228; H -3.646 0.936 1.730; H -3.145 2.615 1.841; H -2.337 1.399 2.851"}}, "rates": {"method": "Transition-state theory for this one path, with no tunnelling or recrossing. It's capped where the step or its reverse would outrun the collisions of hard spheres 5 Å across. It's the forward rate alone, in the high-pressure limit, so a small molecule at a reactor's pressure can be far slower, and a surface far faster. The rates aren't checked against measurements, and an error of 10 kJ/mol changes one 8-fold at 300 °C. The methods share their entropies, whose error can be tenfold too, and isn't in the spread.", "200 °C": {"log10_of_the_rate_per_s": {"ωB97M-V": -19.4, "PBE0-D3(BJ)": -18.6, "r²SCAN-D4": -17.5, "ωB97M(2)": -20.1, "CCSD(T)": -20.8}, "spread_across_methods_in_powers_of_ten": 3.2, "in_ωB97M-V": {"set_by": "the saddle", "ΔH_kJ_per_mol": 292, "log10_of_the_prefactor_of_exp(−ΔH/RT)_per_s": 12.8}}, "300 °C": {"log10_of_the_rate_per_s": {"ωB97M-V": -13.7, "PBE0-D3(BJ)": -13.0, "r²SCAN-D4": -12.1, "ωB97M(2)": -14.3, "CCSD(T)": -14.8}, "spread_across_methods_in_powers_of_ten": 2.7, "in_ωB97M-V": {"set_by": "the saddle", "ΔH_kJ_per_mol": 292, "log10_of_the_prefactor_of_exp(−ΔH/RT)_per_s": 12.9}}, "400 °C": {"log10_of_the_rate_per_s": {"ωB97M-V": -9.7, "PBE0-D3(BJ)": -9.1, "r²SCAN-D4": -8.3, "ωB97M(2)": -10.2, "CCSD(T)": -10.6}, "spread_across_methods_in_powers_of_ten": 2.3, "in_ωB97M-V": {"set_by": "the saddle", "ΔH_kJ_per_mol": 292, "log10_of_the_prefactor_of_exp(−ΔH/RT)_per_s": 13.0}}}, "species": [{"species": "SiF3(NEt2)", "name": "(diethylamino)trifluorosilane", "formula": "C4H10F3NSi", "spin": "singlet", "starts_relaxed": {"by the learned potential": 32, "by DFT, until clearly higher": 3}, "in_PBE0-D3(BJ)": {"bonds_to_the_centre": [{"ligand": "F", "count": 3, "distances_Å": {"Si–F": 1.578}, "bond_order": 0.68, "relaxed_force_constant_N_per_m": 564, "ligand's_intrinsic_charge_e": -0.55}, {"ligand": "NEt2", "count": 1, "distances_Å": {"Si–N": 1.671}, "bond_order": 0.9, "relaxed_force_constant_N_per_m": 528, "ligand's_intrinsic_charge_e": -0.32}], "angles_degrees": {"F–Si–F": [105, 110], "F–Si–N": [110, 116]}, "centre's_charge_e": {"intrinsic": 1.98, "Bader": 3.29}, "dipole_moment_D": 3.11, "highest_filled_level_eV": -7.19, "orbital_gap_eV": 6.89, "zero_point_energy_kJ_per_mol": 392.7, "entropy_at_298_K_J_per_mol_K": 434, "strongest_harmonic_infrared_bands_[cm⁻¹,km/mol]": [[856, 114], [949, 168], [982, 242], [1077, 114], [1216, 107]], "atoms_Å": "Si 0.000 0.000 0.000; F -0.867 -0.446 -1.241; F -0.095 -1.208 1.017; F 1.519 0.081 -0.417; C 0.330 2.270 2.783; C 0.362 2.403 1.270; N -0.523 1.477 0.578; C -1.942 1.812 0.581; C -2.302 2.890 -0.425; H -0.673 2.433 3.180; H 0.992 3.006 3.244; H 0.656 1.276 3.092; H 0.097 3.424 0.977; H 1.380 2.244 0.908; H -2.240 2.120 1.589; H -2.521 0.910 0.364; H -3.367 3.124 -0.369; H -2.075 2.556 -1.439; H -1.750 3.812 -0.240"}}, {"species": "SiHF3", "name": "trifluorosilane", "formula": "HF3Si", "spin": "singlet", "starts_relaxed": {"by the learned potential": 16, "by DFT, until clearly higher": 3}, "in_PBE0-D3(BJ)": {"bonds_to_the_centre": [{"ligand": "H", "count": 1, "distances_Å": {"Si–H": 1.46}, "bond_order": 0.88, "relaxed_force_constant_N_per_m": 318, "ligand's_intrinsic_charge_e": -0.18}, {"ligand": "F", "count": 3, "distances_Å": {"Si–F": 1.573}, "bond_order": 0.69, "relaxed_force_constant_N_per_m": 591, "ligand's_intrinsic_charge_e": -0.55}], "angles_degrees": {"F–Si–F": [108], "F–Si–H": [111]}, "centre's_charge_e": {"intrinsic": 1.83, "Bader": 3.2}, "dipole_moment_D": 1.34, "highest_filled_level_eV": -11.26, "orbital_gap_eV": 11.25, "zero_point_energy_kJ_per_mol": 47.0, "entropy_at_298_K_J_per_mol_K": 278, "strongest_harmonic_infrared_bands_[cm⁻¹,km/mol]": [[414, 66], [828, 40], [849, 79], [992, 492], [2356, 57]], "atoms_Å": "Si 0.000 0.000 0.000; H 1.068 -0.788 -0.609; F 0.428 1.508 0.130; F -0.339 -0.542 1.437; F -1.306 -0.068 -0.873"}}, {"species": "EtN=CHMe", "name": "N-ethylethanimine", "formula": "C4H9N", "smiles": "CC=NCC", "spin": "singlet"}], "run_times": ["search over shapes, conformers and spins, with the learned potential OrbMol-v2, 3 runs (5 to 19 atoms): 10 to 72 s each on 4 vCPUs (AMD EPYC).", "PBE0-D3(BJ) relaxations and vibrations, in the DFT code (19 atoms): 149 s on 8 vCPUs (AMD EPYC).", "single points in four functionals, with PBE0's charges and bond orders, in the DFT code, 2 runs (19 atoms): 67 to 83 s each on 8 vCPUs (AMD EPYC).", "PBE0-D3(BJ) relaxations and vibrations, in the DFT code, 2 runs (5 to 14 atoms): 23 to 36 s each on 4 vCPUs (AMD EPYC).", "single points in four functionals, with PBE0's charges and bond orders, in the DFT code, 2 runs (5 to 14 atoms): 15 to 47 s each on 4 vCPUs (AMD EPYC).", "CCSD(T) in a triple-zeta basis, and MP2 in a quadruple-zeta one, in the DFT code, 3 runs (14 to 19 atoms): 19 to 515 s each on 16 vCPUs (AMD EPYC).", "CCSD(T) in a triple-zeta basis, and MP2 in a quadruple-zeta one, in the DFT code (5 atoms): 9 s on 4 vCPUs (AMD EPYC).", "search for the saddle point, with the learned potential OrbMol-v2 (19 atoms): 230 s on 4 vCPUs (AMD EPYC).", "PBE0-D3(BJ) saddle search and vibrations, in the DFT code (19 atoms): 110 s on 8 vCPUs (AMD EPYC)."]}